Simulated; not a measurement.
{"formula": "Ba2RuIrO6", "space_group": "R-3m", "property": "phonon spectrum", "method": {"name": "harmonic phonons by finite displacements in r²SCAN", "program": "Our DFT code for the forces and phonopy 4.13 for the interpolation, with our own scripts for the force constants and sums", "known_error": "In our tests of r²SCAN, 11 of 136 crystals with a measured structure had an imaginary mode, and in 7 crystals whose lowest mode was at 20i to 73i cm⁻¹, VASP's lay within 9 cm⁻¹ of it."}, "notes": ["The force constants are from frozen waves at 4 distinct wavevectors, on a superlattice that is at least 11 Å across.", "The zone's boundary is listed only where a wave doubles the cell.", "The dispersion's lines are in the reciprocal axes of the conventional cell, and run from Γ up to the wave that doubles the primitive cell. A point with * is interpolated, which is least sure for the lowest branches, and can make a real mode imaginary. Without the LO–TO splitting, its longitudinal modes may be too low at ζ = 0, and any interpolated point is less sure.", "A negative frequency is an imaginary one.", "Wavevectors q are in the reciprocal axes of the conventional cell.", "The values leave out spin–orbit coupling.", "The remaining notes are on the crystal's structure and ground state.", "The magnetic orders were compared without spin–orbit coupling, which is strong on Ru, and can change which is lowest.", "r²SCAN can choose the wrong magnetic order, or give one to a crystal that really has none."], "caution": "Some of these results are doubtful; see the notes after them.", "values": {"has_imaginary_modes": true, "most_imaginary_frequency_cm-1": -62, "most_imaginary_at": "q = (0, 0, 3/2)", "highest_frequency_cm-1": 705, "optical_frequencies_at_gamma_cm-1": [-36, -36, 70, 77, 77, 79, 86, 88, 88, 94, 99, 110, 110, 115, 115, 122, 122, 173, 173, 183, 188, 188, 194, 198, 221, 233, 233, 257, 260, 260, 284, 284, 288, 291, 295, 320, 320, 356, 356, 424, 424, 456, 456, 461, 506, 532, 532, 552, 552, 585, 607, 607, 617, 622, 667, 694, 694], "frequencies_at_zone_boundary_cm-1": {"q = (0, 0, 3/2)": [-62, -62, 29, 29, 54, 54, 62, 68, 88, 95, 102, 102, 109, 109, 115, 116, 120, 121, 121, 124, 124, 159, 174, 174, 209, 209, 215, 215, 235, 238, 262, 262, 262, 274, 284, 284, 294, 309, 319, 319, 358, 358, 430, 430, 444, 444, 501, 505, 544, 544, 544, 544, 600, 606, 606, 606, 629, 668, 694, 694], "q = (1/2, 0, 1/2)": [15, 59, 65, 70, 79, 84, 84, 92, 92, 95, 97, 99, 112, 114, 115, 124, 125, 127, 152, 168, 175, 178, 179, 187, 194, 195, 213, 219, 230, 238, 238, 257, 264, 268, 282, 311, 314, 314, 316, 352, 352, 384, 427, 439, 441, 460, 467, 487, 544, 546, 558, 558, 577, 605, 608, 613, 629, 678, 698, 704], "q = (0, 1/2, 1)": [53, 62, 62, 72, 78, 79, 80, 83, 87, 95, 100, 100, 104, 109, 116, 120, 130, 135, 156, 161, 174, 178, 182, 187, 191, 206, 217, 220, 232, 238, 241, 246, 265, 268, 280, 308, 311, 314, 320, 349, 358, 382, 423, 433, 451, 451, 468, 489, 533, 546, 552, 568, 589, 590, 609, 616, 621, 677, 698, 705]}, "dispersion_cm-1": {"(ζ, 0, 0)": {"ζ = 0": [-36, -36, 0, 0, 0, 70, 77, 77, 79, 86, 88, 88, 94, 99, 110, 110, 115, 115, 122, 122, 173, 173, 183, 188, 188, 194, 198, 221, 233, 233, 257, 260, 260, 284, 284, 288, 291, 295, 320, 320, 356, 356, 424, 424, 456, 456, 461, 506, 532, 532, 552, 552, 585, 607, 607, 617, 622, 667, 694, 694], "ζ = 3/4*": [-43, 50, 55, 60, 65, 71, 73, 87, 89, 94, 99, 100, 107, 107, 109, 117, 125, 126, 129, 139, 142, 176, 181, 187, 196, 202, 217, 223, 232, 241, 245, 259, 263, 276, 280, 303, 303, 304, 319, 337, 354, 371, 428, 431, 444, 456, 478, 499, 543, 545, 550, 553, 580, 601, 606, 614, 631, 674, 695, 699], "ζ = 1*": [-58, -58, 29, 29, 50, 57, 57, 71, 84, 95, 100, 100, 106, 106, 110, 110, 121, 121, 122, 122, 137, 170, 174, 174, 200, 200, 223, 223, 230, 233, 262, 262, 264, 273, 284, 284, 293, 307, 319, 319, 358, 358, 428, 428, 448, 448, 487, 509, 539, 539, 549, 549, 593, 607, 607, 611, 627, 668, 694, 694], "ζ = 3/2": [53, 62, 62, 72, 78, 79, 80, 83, 87, 95, 100, 100, 104, 109, 116, 120, 130, 135, 156, 161, 174, 178, 182, 187, 191, 206, 217, 220, 232, 238, 241, 246, 265, 268, 280, 308, 311, 314, 320, 349, 358, 382, 423, 433, 451, 451, 468, 489, 533, 546, 552, 568, 589, 590, 609, 616, 621, 677, 698, 705]}, "(ζ, ζ, 0)": {"ζ = 0": [-36, -36, 0, 0, 0, 70, 77, 77, 79, 86, 88, 88, 94, 99, 110, 110, 115, 115, 122, 122, 173, 173, 183, 188, 188, 194, 198, 221, 233, 233, 257, 260, 260, 284, 284, 288, 291, 295, 320, 320, 356, 356, 424, 424, 456, 456, 461, 506, 532, 532, 552, 552, 585, 607, 607, 617, 622, 667, 694, 694], "ζ = 1/3*": [61, 62, 66, 77, 79, 81, 81, 89, 91, 96, 99, 107, 111, 113, 118, 126, 129, 144, 153, 153, 156, 173, 184, 193, 198, 206, 217, 227, 229, 235, 244, 244, 269, 270, 280, 311, 311, 316, 331, 332, 374, 375, 429, 432, 454, 457, 458, 483, 548, 549, 550, 564, 585, 586, 608, 620, 623, 686, 699, 699], "ζ = 1/2": [53, 62, 62, 72, 78, 79, 80, 83, 87, 95, 100, 100, 104, 109, 116, 120, 130, 135, 156, 161, 174, 178, 182, 187, 191, 206, 217, 220, 232, 238, 241, 246, 265, 268, 280, 308, 311, 314, 320, 349, 358, 382, 423, 433, 451, 451, 468, 489, 533, 546, 552, 568, 589, 590, 609, 616, 621, 677, 698, 705]}, "(0, 0, ζ)": {"ζ = 0": [-36, -36, 0, 0, 0, 70, 77, 77, 79, 86, 88, 88, 94, 99, 110, 110, 115, 115, 122, 122, 173, 173, 183, 188, 188, 194, 198, 221, 233, 233, 257, 260, 260, 284, 284, 288, 291, 295, 320, 320, 356, 356, 424, 424, 456, 456, 461, 506, 532, 532, 552, 552, 585, 607, 607, 617, 622, 667, 694, 694], "ζ = 3/4*": [-54, -54, 28, 28, 40, 61, 61, 72, 82, 95, 98, 98, 99, 102, 111, 111, 119, 119, 122, 122, 149, 174, 174, 179, 195, 195, 222, 227, 227, 230, 261, 261, 263, 276, 284, 284, 292, 305, 319, 319, 357, 357, 426, 426, 451, 451, 477, 509, 536, 536, 550, 550, 590, 607, 607, 614, 626, 668, 694, 694], "ζ = 3/2": [-62, -62, 29, 29, 54, 54, 62, 68, 88, 95, 102, 102, 109, 109, 115, 116, 120, 121, 121, 124, 124, 159, 174, 174, 209, 209, 215, 215, 235, 238, 262, 262, 262, 274, 284, 284, 294, 309, 319, 319, 358, 358, 430, 430, 444, 444, 501, 505, 544, 544, 544, 544, 600, 606, 606, 606, 629, 668, 694, 694]}}, "density_of_states": {"bin_width_cm-1": 40, "percent_of_modes": [1, 8, 16, 7, 8, 8, 7, 8, 3, 2, 3, 5, 2, 6, 4, 5, 1, 4], "percent_imaginary": 0.7}, "mean_frequency_cm-1": null, "zero_point_energy_meV_per_atom": null, "vibrational_entropy_J_per_K_mol_atoms": null, "isochoric_heat_capacity_J_per_K_mol_atoms": null}, "structure": {"cell": {"a": 5.745, "c": 28.888}, "sites": [["Ba", "6c", 0, 0, 0.1252], ["Ba", "6c", 0, 0, 0.2887], ["Ru", "6c", 0, 0, 0.4097], ["Ir", "3a", 0, 0, 0], ["Ir", "3b", 0, 0, 0.5], ["O", "18h", 0.1544, 0.8456, 0.4539], ["O", "18h", 0.1648, 0.8352, 0.0401]], "relaxed_in": "r²SCAN", "starting_structure": "a calculated one from the Alexandria database"}, "ground_state": {"method": "r²SCAN", "program": "our DFT code", "energy_above_hull_meV_per_atom": 7, "magnetic_order": "antiferromagnetic", "kind_of_order_is_decided_in_this_method": false}, "notes_on_the_results": {"notes": ["No Born charges could be had, so the LO–TO splitting is left out near Γ, and the top of each band of modes may be too low. So may the highest frequency, and any gap between the bands may be too wide or not be real.", "There are imaginary modes at 2 of the 4 wavevectors that were calculated. The lowest calculated mode is 62i cm⁻¹ at q = (0, 0, 3/2). It has 81% of its kinetic energy on O and 15% on Ir. O moves furthest. So the crystal would distort at 0 K, unless zero-point motion prevents it. Heat can make such a structure stable, which harmonic phonons can't show.", "The sums over the modes don't count as values, since they need every mode to be real. With every imaginary mode, which is 0.7% of all, taken as a real one of the same size, the sums over the zone give a mean frequency of 293 cm⁻¹, a zero-point energy of 54.4 meV per atom, and at 298 K an entropy of 25.6 and a heat capacity of 20.4 J/(K·mol of atoms). The lowest gap in the spectrum runs from 384 to 423 cm⁻¹.", "The forces are those of its calculated antiferromagnetic order at 0 K.", "The remaining notes are on the crystal's structure and ground state.", "The magnetic order is undecided, since a last start reached a state below the one that is given, and no other orders were tried there.", "Relaxed from bonds that are long and short in turn from ion to ion, which the starting structure's symmetry forbids, the crystal reaches a state with opposed spins that lies 23 meV per Ru below the state that is given, with a gap of about 0.6 eV. That shifts atoms by up to 0.30 Å, and the gain includes any tilts or other moves that come with it. So it would distort, and the values are the undistorted crystal's.", "Without a U, the gap in r²SCAN of a compound with moments on an open d shell can be several times too narrow."]}, "run_times": {"this_property": ["Our DFT code, r²SCAN single point, 65 runs (spin-polarised): from 39 s (20 atoms, 256 k-points) to 7.3 min (40 atoms, 128 k-points) on 16 vCPUs, summing to 3.4 h.", "Our DFT code, PBEsol+U single point, 10 runs (20 atoms, spin-polarised): from 10 s (25 k-points, light settings) to 53 s (196 k-points) on 4 vCPUs (AMD EPYC), summing to 4.3 min.", "Our DFT code, PBEsol+U search for the lowest filling of the orbitals, 2 runs (20 atoms, 16 k-points, spin-polarised, light settings): 12 to 25 s each on 4 vCPUs (AMD EPYC).", "Our DFT code, PBEsol+U relaxation (20 atoms, 64 k-points, spin-polarised, 7 steps): 21 s on 16 vCPUs (AMD EPYC).", "Our DFT code, PBEsol+U single point with band energies, 3 runs (20 atoms, 196 k-points, spin-polarised): from 18 s (bands at 15 k-points) to 35 s (bands at 69 k-points) on 16 vCPUs (AMD EPYC), summing to 78 s.", "phonopy, phonon spectrum and thermal properties from given force constants (20 atoms): 3 s on 4 vCPUs (AMD EPYC).", "phonopy, phonon density of states from given force constants (20 atoms): 2 s on 4 vCPUs (AMD EPYC).", "phonopy, phonon dispersion from given force constants (20 atoms): 2 s on 4 vCPUs (AMD EPYC).", "Together these used 56 vCPU-hours."]}}